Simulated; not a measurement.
{"formula": "Y2MgAu2", "space_group": "P4/mbm", "property": "relaxed structure and formation energy", "method": {"name": "r²SCAN", "program": "our DFT code", "known_error": "On alloys and other crystals with few anions or none in our tests, it missed measured formation enthalpies by 0.05 eV per atom and volumes by 1.5% on average. Its competing phases and elements may have used any of our builds. Put on one zero, their energies agreed within 0.13 meV per atom in nine of ten, but about one magnetic run in fifty ended in another state."}, "notes": ["A learned potential took the relaxation's first steps, and DFT finished it. No distortion of lower symmetry was looked for, except any that an order of spins or orbitals brings, so the crystal may be unstable against one.", "The values with spin–orbit coupling rest on a further run, with no atom moved. All the others leave it out. In our tests on six compounds, our DFT code and VASP differed by 0.01 eV per atom on average in the coupling's effect on the formation energy.", "The hull is built from a list of measured and predicted phases of these elements, in the same method. Most of those were relaxed by a learned potential and then loosely by DFT, which in a few left the potential's cell as it was.", "In our tests the cohesive energies of 22 transition metals missed by 0.4 eV per atom on average, and a compound carries its elements' errors in proportion.", "The states at the Fermi level are averaged over about 0.1 eV.", "The formation energy is relative to hcp Y (ferromagnetic in r²SCAN, unlike the real metal; the moments lower that metal by about 40 meV per Y atom), hcp Mg and fcc Au.", "Our list of phases has no other structure of this formula, so none was compared."], "caution": "Some of these results are doubtful; see the notes after them.", "structure": {"cell": {"a": 7.898, "c": 3.792}, "sites": [["Y", "4g", 0.1654, 0.6654, 0], ["Mg", "2b", 0, 0, 0.5], ["Au", "4h", 0.366, 0.866, 0.5]], "relaxed_in": "r²SCAN", "before_relaxation": {"source": "a calculated one, made by putting other elements into a structure from the Materials Project or the Crystallography Open Database and relaxing it with the learned potential PET-OMat", "space_group": "P4/mbm", "cell": {"a": 7.985, "c": 3.755}, "sites": [["Y", "4g", 0.1649, 0.6649, 0], ["Mg", "2b", 0, 0, 0.5], ["Au", "4h", 0.3662, 0.8662, 0.5]]}}, "values": {"formation_energy_eV_per_atom": -0.808, "energy_above_hull_meV_per_atom": 18, "cohesive_energy_eV_per_atom": 4.17, "band_gap_eV": 0.0, "states_at_fermi_level_per_eV_per_atom": 0.95, "unenhanced_sommerfeld_coefficient_mJ_per_K2_per_mol_of_atoms": 2.23, "density_g_per_cm3": 8.37, "volume_Å3_per_atom": 23.65, "magnetic_order": "none", "formation_energy_with_spin_orbit_eV_per_atom": -0.843, "band_gap_with_spin_orbit_eV": 0.0, "states_at_fermi_level_with_spin_orbit_per_eV_per_atom": 0.79, "dimensions_of_bonding": 3, "is_polar": false, "nearest_neighbours_Å": {"Y–Au": 2.93, "Mg–Au": 3.08}, "neighbours": {"Y": "6 Au (2 at 2.93 and 4 at 3.04 Å), 4 Mg at 3.50 Å and 3 Y (1 at 3.70 and 2 at 3.79 Å)", "Mg": "4 Au at 3.08 Å and 8 Y at 3.50 Å", "Au": "6 Y (2 at 2.93 and 4 at 3.04 Å), 1 Au at 2.99 Å and 2 Mg at 3.08 Å"}, "shortest_distances_of_other_pairs_Å": {"Mg–Mg": 3.79}, "lowest_mixture_of_other_formulas": [{"formula": "YMgAu", "space_group": "P-62m", "share_of_atoms": 0.6, "formation_energy_eV_per_atom": -0.738, "structure_is_from": "the Materials Project"}, {"formula": "YAu", "space_group": "Cmcm", "share_of_atoms": 0.4, "formation_energy_eV_per_atom": -0.957, "structure_is_from": "the Materials Project"}], "energy_above_that_mixture_meV_per_atom": 18}, "notes_on_the_results": {"notes": ["The relaxed crystal is itself among the listed phases, one built by analogy with a form of Y₂MgCu₂.", "No lower state came from starting with parallel or opposed spins.", "Spin–orbit coupling's change in the states at the Fermi level is so large that it may come from a sharp peak in the density of states, and is then unreliable."]}, "run_times": {"relaxation_and_ground_state": ["The learned potential PET-MAD, first guess at the structure, which DFT may not use (10 atoms): 15 s on 4 vCPUs (AMD EPYC).", "Our DFT code, r²SCAN single point, 9 runs (10 atoms): from 11 s (192 k-points, light settings) to 34 s (160 k-points, spin-polarised, light settings) on 4 vCPUs (AMD EPYC), summing to 3.3 min.", "Our DFT code, r²SCAN single point, 3 runs (20 atoms, 96 k-points, spin-polarised, light settings): 13 to 19 s each on 16 vCPUs (AMD EPYC), summing to 46 s.", "Our DFT code, r²SCAN relaxation, 2 runs (10 atoms): 8 s (160 k-points, 4 steps) and 12 s (400 k-points, 5 steps) on 16 vCPUs (AMD EPYC).", "Our DFT code, r²SCAN single point with band energies (10 atoms, 192 k-points, bands at 118 k-points): 10 s on 16 vCPUs (AMD EPYC).", "Our DFT code, r²SCAN single point with density of states (10 atoms, 108 k-points, 864-point k-mesh for the density of states): 23 s on 4 vCPUs (AMD EPYC).", "Our DFT code, r²SCAN+SOC single point with density of states (10 atoms, 108 k-points, 864-point k-mesh for the density of states): 27 s on 16 vCPUs (AMD EPYC).", "Together these used 43 vCPU-minutes."]}}